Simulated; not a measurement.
{"formula": "K2PdRh2O6", "space_group": "C2/m", "property": "band gap", "method": {"name": "HSE06, without phonons or spin–orbit coupling, but for the values that name the coupling", "program": "dft", "known_error": "In our tests on 13 compounds of Ru, Rh or Os without moments, to which it gave under 2.3 eV, HSE06's gap was always wider than the measured one, by 0.35 eV on average."}, "notes": ["HSE06's band edges were sought on its k-mesh, at points where the ground state's bands lie at or near their edges, and where its own levels pointed to a narrower gap. So a place that symmetry doesn't fix is usually taken from those bands, and is only rough.", "Coordinates of k are in the reciprocal axes of the conventional cell."], "values": {"band_gap_eV": 2.3, "gap_type": "indirect", "valence_top_at": "near k = (0.24, 0, 0.34)", "conduction_bottom_at": "near k = (0.2, 1, 0.3)", "least_direct_gap_eV": 2.46, "least_direct_gap_at": "near k = (0, 0.8, 0.5)", "band_gap_with_spin_orbit_eV": 2.29}, "structure": {"cell": {"a": 5.376, "b": 9.322, "c": 6.233, "beta": 107.04}, "sites": [["K", "4g", 0, 0.1681, 0], ["Pd", "2c", 0, 0, 0.5], ["Rh", "4h", 0, 0.3337, 0.5], ["O", "4i", 0.2753, 0, 0.3324], ["O", "8j", 0.2226, 0.166, 0.6667]], "relaxed_in": "r²SCAN", "starting_structure": "a guess, made by putting other elements into another crystal's structure, and relaxing or resizing it with learned potentials"}, "ground_state": {"method": "r²SCAN", "program": "dft", "energy_above_hull_meV_per_atom": 0, "band_gap_eV": 1.06, "magnetic_order": "none"}, "notes_on_the_results": {"notes": ["The gap with spin–orbit coupling is HSE06's, less the 0.01 eV that the coupling takes from the gap in r²SCAN on this structure."]}, "run_times": {"this_property": ["HSE06 single point with band energies (11 atoms, 100 k-points, bands at 11 k-points): 37 s on 16 vCPUs (AMD EPYC).", "r²SCAN+SOC single point with band energies (11 atoms, 80 k-points, with a search for the band edges over many further k-points): 22 s on 16 vCPUs (Intel Xeon).", "Together these used 16 vCPU-minutes.", "Of these, the runs added for a study of the band edges with spin–orbit coupling (methods run: r²SCAN+SOC) used 5.9 vCPU-minutes.", "A calculation may also rest on runs that weren't added for it."]}}